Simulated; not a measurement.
{"formula": "Sb2O5", "space_group": "C2/c", "property": "relaxed structure and ground state", "method": {"name": "vdW-DF2", "program": "VASP 6.6.1", "in_general": "The crystal is relaxed with density functional theory in VASP, a plane-wave PAW code, using vdW-DF2, a nonlocal van der Waals functional, with spin. DFT starts from a learned potential's guess (PET-MAD or PET-OMat) where that lies near the starting structure, and from the starting structure too where the guess goes far. A few collinear magnetic orders are tried wherever a moment survives, and the relaxation keeps the starting symmetry unless such an order lowers it. All this is at 0 K, for perfectly ordered crystals, without zero-point energy, spin–orbit coupling or a Hubbard U. VASP gives the energies, forces and stresses, and our own optimiser moves the atoms and the cell, with the stress corrected for the finite cutoff.", "caveats": ["This is the usual monoclinic Sb₂O₅. An early report has it as cubic."]}, "values": {"volume_Å3_per_atom": 12.75, "density_g_per_cm3": 6.02, "formation_energy_eV_per_atom": -1.266, "band_gap_eV": 0.2, "least_direct_gap_eV": 0.27, "magnetic_order": "none"}, "structure": {"cell": {"a": 13.152, "b": 4.983, "c": 5.599, "beta": 103.46}, "sites": [["Sb", "8f", 0.1373, 0.2395, 0.281], ["O", "4e", 0, 0.4203, 0.25], ["O", "8f", 0.1008, 0.0878, 0.9482], ["O", "8f", 0.2021, 0.4201, 0.6226]], "relaxed_in": "vdW-DF2", "starting_structure": "a measured one from the Crystallography Open Database", "before_relaxation": {"space_group": "C2/c", "cell": {"a": 12.646, "b": 4.782, "c": 5.425, "beta": 103.91}, "sites": [["Sb", "8f", 0.1378, 0.2409, 0.2798], ["O", "4e", 0, 0.4194, 0.25], ["O", "8f", 0.1029, 0.0853, 0.949], ["O", "8f", 0.2029, 0.4201, 0.6248]]}}, "measured": ["Measured at an unlisted temperature: a = 12.646 Å, b = 4.782 Å, c = 5.425 Å and β = 103.91° (Jansen, Acta Crystallographica B, 1979; COD 9011205). The relaxed volume is 12.1% larger. In the measured cell, the relaxed fractional coordinates put every atom within 0.03 Å of its measured place."], "notes_on_the_results": {"notes": ["Relaxed Sb₂O₅: space group C2/c, 14 atoms in the primitive cell, 12.75 Å³ per atom, 6.02 g/cm³", "Neighbours: Sb has 6 O at 1.96 to 2.20 Å [SbO₆ octahedron, uneven bonds, angles 77 to 96°]. O1 has 2 Sb at 1.99 Å (126° apart). O2 has 2 Sb at 1.96 and 1.99 Å (137° apart). O3 has 3 Sb (1 at 2.11, 1 at 2.18 and 1 at 2.20 Å). The shortest Sb–Sb distance is 3.38 Å.", "Formation energy: −1.266 eV per atom, from rhombohedral Sb (space group R-3m) and O₂ molecules.", "Magnetism: no moments survive from a start with parallel spins.", "Band gap (vdW-DF2): 0.20 eV, indirect, from a point near k = (0.3, 0, −0.17) to Γ. At their nearest, the two edges' k-points lie 0.21 Å⁻¹ apart. The least direct gap is 0.27 eV, at Γ. Here k is in the reciprocal axes of the conventional cell."]}, "run_times": {"this_calculation": ["VASP, vdW-DF2 single point, 2 runs (14 atoms): 64 s (36 k-points, spin-polarised, light settings) and 2.9 min (120 k-points) on 16 vCPUs (Intel Xeon).", "The learned potential PET-OMat, finite-difference Hessian to precondition DFT's relaxation (14 atoms): 16 s on 4 vCPUs (AMD EPYC).", "VASP, vdW-DF2 relaxation (14 atoms, 60 k-points, 3 steps): 3.0 min on 16 vCPUs (Intel Xeon).", "VASP, vdW-DF2 single point with band energies (14 atoms, 120 k-points, bands at 296 k-points): 10 min on 16 vCPUs (Intel Xeon).", "Together these used 4.7 vCPU-hours."]}}